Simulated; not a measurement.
{"formula": "Ca10Ge16B6O51", "space_group": "Pba2", "property": "relaxed structure and ground state", "method": {"name": "RPBE", "program": "dft", "in_general": "The crystal is relaxed with density functional theory in a plane-wave PAW code, using RPBE, a GGA functional, with spin. DFT starts from a learned potential's guess (PET-MAD or PET-OMat) where that lies near the starting structure, and from the starting structure too where the guess goes far. A few collinear magnetic orders are tried wherever a moment survives, and the relaxation keeps the starting symmetry unless such an order lowers it. All this is at 0 K, for perfectly ordered crystals, without zero-point energy, spin–orbit coupling, a Hubbard U or long-range dispersion forces."}, "values": {"volume_Å3_per_atom": 12.14, "density_g_per_cm3": 4.03, "formation_energy_eV_per_atom": -2.042, "band_gap_eV": 2.8, "least_direct_gap_eV": 2.87, "magnetic_order": "none"}, "structure": {"cell": {"a": 15.462, "b": 26.988, "c": 4.829}, "sites": [["Ca", "4c", 0.0087, 0.1004, -0.0001], ["Ca", "4c", 0.1144, 0.7954, 0.0122], ["Ca", "4c", 0.1382, 0.6469, 1], ["Ca", "4c", 0.1469, 0.2235, 0.0126], ["Ca", "4c", 0.242, 0.9236, 0.0309], ["Ge", "4c", 0.0085, 0.7155, 0.5123], ["Ge", "4c", 0.0414, 0.4223, 0.5174], ["Ge", "4c", 0.082, 0.346, 0.0187], ["Ge", "4c", 0.1073, 0.9939, 0.5094], ["Ge", "4c", 0.1461, 0.5252, 0.5138], ["Ge", "4c", 0.1896, 0.1299, 0.5182], ["Ge", "4c", 0.216, 0.0492, 0.0165], ["Ge", "4c", 0.2166, 0.3227, 0.524], ["B", "4c", 0.02, 0.1781, 0.4862], ["B", "4c", 0.1217, 0.8809, 0.495], ["B", "4c", 0.1994, 0.7227, 0.5463], ["O", "2a", 0, 0, 0.6705], ["O", "4c", 0.0038, 0.382, 0.7873], ["O", "4c", 0.0049, 0.2278, 0.3303], ["O", "4c", 0.0167, 0.6691, 0.2499], ["O", "4c", 0.0251, 0.1813, 0.7756], ["O", "4c", 0.0478, 0.8547, 0.3657], ["O", "4c", 0.0567, 0.5566, 0.3532], ["O", "4c", 0.0684, 0.2885, 0.7859], ["O", "4c", 0.1037, 0.1595, 0.3369], ["O", "4c", 0.1057, 0.4701, 0.6791], ["O", "4c", 0.1117, 0.4005, 0.2483], ["O", "4c", 0.1106, 0.7178, 0.6935], ["O", "4c", 0.1124, 0.0406, 0.2458], ["O", "4c", 0.1164, 0.9342, 0.3476], ["O", "4c", 0.1265, 0.882, 0.7843], ["O", "4c", 0.1457, 0.092, 0.7872], ["O", "4c", 0.1489, 0.3014, 0.2506], ["O", "4c", 0.1793, 0.3632, 0.7914], ["O", "4c", 0.1839, 0.9935, 0.7884], ["O", "4c", 0.1864, 0.5649, 0.7829], ["O", "4c", 0.1996, 0.7223, 0.2595], ["O", "4c", 0.2008, 0.8571, 0.3457], ["O", "4c", 0.2196, 0.5046, 0.2476], ["O", "4c", 0.2371, 0.7694, 0.6933], ["O", "4c", 0.2456, 0.6041, 0.2478], ["O", "4c", 0.2489, 0.1786, 0.6921]], "relaxed_in": "RPBE", "starting_structure": "a measured one from the Crystallography Open Database", "before_relaxation": {"space_group": "Pba2", "cell": {"a": 15.119, "b": 26.338, "c": 4.714}, "sites": [["Ca", "4c", 0.0071, 0.0986, 0], ["Ca", "4c", 0.1161, 0.7956, 0.0095], ["Ca", "4c", 0.138, 0.6457, 0.9988], ["Ca", "4c", 0.1468, 0.2235, 0.0119], ["Ca", "4c", 0.2459, 0.9247, 0.0261], ["Ge", "4c", 0.0088, 0.7155, 0.5107], ["Ge", "4c", 0.0412, 0.4223, 0.517], ["Ge", "4c", 0.0807, 0.3461, 0.018], ["Ge", "4c", 0.1074, 0.9942, 0.511], ["Ge", "4c", 0.147, 0.5252, 0.5138], ["Ge", "4c", 0.1885, 0.1293, 0.5162], ["Ge", "4c", 0.2154, 0.0493, 0.0168], ["Ge", "4c", 0.2147, 0.3232, 0.5212], ["B", "4c", 0.0198, 0.1785, 0.4807], ["B", "4c", 0.1249, 0.8808, 0.4898], ["B", "4c", 0.2007, 0.7227, 0.5388], ["O", "2a", 0, 0, 0.6728], ["O", "4c", 0.0018, 0.3822, 0.7872], ["O", "4c", 0.0064, 0.2285, 0.3211], ["O", "4c", 0.0176, 0.6677, 0.2529], ["O", "4c", 0.0253, 0.1812, 0.7718], ["O", "4c", 0.0499, 0.854, 0.3587], ["O", "4c", 0.057, 0.5561, 0.3537], ["O", "4c", 0.0675, 0.2891, 0.7823], ["O", "4c", 0.1031, 0.158, 0.3273], ["O", "4c", 0.1071, 0.47, 0.6805], ["O", "4c", 0.1112, 0.4007, 0.2461], ["O", "4c", 0.1114, 0.7183, 0.6914], ["O", "4c", 0.1118, 0.0413, 0.2458], ["O", "4c", 0.1161, 0.9351, 0.3399], ["O", "4c", 0.1291, 0.8822, 0.7827], ["O", "4c", 0.1448, 0.0909, 0.7845], ["O", "4c", 0.1466, 0.3016, 0.2507], ["O", "4c", 0.1763, 0.3639, 0.7859], ["O", "4c", 0.1844, 0.9942, 0.7861], ["O", "4c", 0.1877, 0.5651, 0.7825], ["O", "4c", 0.2009, 0.7224, 0.2555], ["O", "4c", 0.2032, 0.8576, 0.3379], ["O", "4c", 0.2208, 0.5046, 0.2487], ["O", "4c", 0.2399, 0.7699, 0.6934], ["O", "4c", 0.2451, 0.6028, 0.2493], ["O", "4c", 0.2478, 0.1779, 0.6922]]}}, "measured": ["The calculation began from the structure of COD 4326211 (Inorganic Chemistry, 2011, doi:10.1021/ic2008254)."], "notes_on_the_results": {"notes": ["Relaxed Ca₁₀Ge₁₆B₆O₅₁: space group Pba2, 166 atoms in the primitive cell, 12.14 Å³ per atom, 4.03 g/cm³", "Neighbours: Ca1 and Ca3 have 8 O (7 at 2.31 to 2.73 and 1 at 3.15 to 3.23 Å) [more O from 3.41 Å]. Ca2 has 8 O at 2.48 to 2.67 Å. Ca4 has 8 O at 2.40 to 2.68 Å. Ca5 has 8 O (7 at 2.34 to 2.57 and 1 at 3.16 Å). Ge1, Ge2, Ge4, Ge5, Ge6 and Ge8 have 4 O at 1.78 to 1.84 Å [GeO₄ tetrahedron, angles 102 to 123°]. Ge3 and Ge7 have 6 O at 1.90 to 1.96 Å [GeO₆ octahedron, angles 84 to 96°]. B1 and B2 have 4 O at 1.40 to 1.61 Å. B3 has 4 O (1 at 1.39 and 3 at 1.55 to 1.60 Å). O1 has 2 Ge at 1.84 Å (130° apart) and 2 Ca at 3.15 Å. O2, O4, O8, O11, O13, O16, O17, O18, O19, O20, O23 and O25 have 2 Ge at 1.78 to 1.96 Å (120 to 126° apart) and 1 Ca at 2.31 to 2.57 Å. O3, O9, O12, O14, O22, O24 and O26 have 1 B at 1.55 to 1.61 Å, 1 Ge at 1.78 to 1.81 Å (B–O–Ge 121 to 128°) and 2 Ca at 2.42 to 2.73 Å. O5, O15 and O21 have 1 B at 1.39 to 1.40 Å and 3 Ca at 2.38 to 2.66 Å. O6 has 2 B at 1.48 and 1.49 Å (131° apart) and 2 Ca at 2.31 and 2.56 Å. O7 and O10 have 2 Ge at 1.80 to 1.81 Å (126 to 127° apart) and 1 Ca at 3.16 to 3.23 Å. The shortest Ca–B distance is 3.13 Å, Ge–Ge 3.22 Å, Ca–Ca 3.40 Å and Ca–Ge 3.41 Å.", "Formation energy: −2.042 eV per atom, from fcc Ca (space group Fm-3m), Ge (space group Fd-3m), α-rhombohedral B (space group R-3m) and O₂ molecules.", "Magnetism: no moments survive from a start with parallel spins.", "Band gap (RPBE): 2.80 eV, indirect, from the zone-boundary point k = (0, 0, 0.5) to Γ. The least direct gap is 2.87 eV, at Γ. Here k is in the reciprocal axes of the conventional cell."]}, "run_times": {"this_calculation": ["The learned potential PET-MAD, first guess at the structure, which DFT may not use (166 atoms): 63 s on 4 vCPUs (Intel Xeon).", "RPBE single point, 2 runs (166 atoms): 1.9 min (8 k-points, spin-polarised) and 2.6 min (20 k-points) on 16 vCPUs (AMD EPYC).", "RPBE relaxation (166 atoms, 8 k-points, 6 steps): 2.2 min on 16 vCPUs (Intel Xeon).", "RPBE single point with band energies, 2 runs (166 atoms, 8 k-points): 5.8 min (bands at 27 k-points) and 6.5 min (bands at 23 k-points) on 16 vCPUs (Intel Xeon).", "Together these used 5.1 vCPU-hours."]}}